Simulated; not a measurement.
{"formula": "YFeSn2", "space_group": "P-1", "property": "altermagnetism and spin splitting", "method": {"name": "r²SCAN", "program": "dft", "known_error": "Its classing of a given order agreed with a second analysis for all 137 antiferromagnets in our tests, so it is as sure as the calculated order and structure."}, "notes": ["These values belong to the calculated collinear order, which may well not be the real one, and another order would have others.", "The values leave out spin–orbit coupling.", "The remaining notes are on the crystal's structure and ground state.", "r²SCAN puts the magnetic metals Cr, Fe and Co too low in energy beside many of their compounds, so one that has been made can seem unstable, most of all where that element is among its competing phases.", "r²SCAN can give a metal moments that are too large, or that the real one lacks, and can choose the wrong order."], "structure": {"cell": {"a": 4.399, "b": 4.544, "c": 9.437, "alpha": 82.76, "beta": 89.94, "gamma": 89.35}, "sites": [["Y", "2i", 0.247, 0.2077, 0.2607], ["Fe", "2i", 0.2281, 0.3283, 0.8475], ["Sn", "2i", 0.2466, 0.3375, 0.5811], ["Sn", "2i", 0.26, 0.7682, 0.9991]], "relaxed_in": "r²SCAN", "starting_structure": "a guess, made by putting other elements into a known structure and scaling its cell"}, "values": {"is_altermagnet": false, "largest_spin_moment_within_a_sphere_μB": 2.51}, "ground_state": {"method": "r²SCAN", "program": "dft", "energy_above_hull_meV_per_atom": 227, "magnetic_order": "antiferromagnetic"}, "notes_on_the_results": {"notes": ["In the calculated order, spins are parallel out to 3.97 Å, and opposed in all of the Fe–Fe pairs at 4.20 Å and in all at 4.38 Å. The real crystal's pattern can be another.", "It isn't an altermagnet, since a translation takes one spin's atoms to the other's, which makes the two spins' bands the same at every k-point. None of the orders that were searched is one.", "The remaining notes are on the crystal's structure and ground state.", "The crystal's relaxation began in space group Cmcm with 8 atoms in the primitive cell, and didn't keep that symmetry."]}}